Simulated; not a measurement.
{"formula": "La5Ag4Au", "space_group": "P4/mmm", "property": "relaxed structure and formation energy", "method": {"name": "r²SCAN", "program": "dft", "known_error": "On alloys and other crystals with few anions or none in our tests, it missed measured formation enthalpies by 0.05 eV per atom and volumes by 1.5% on average. Its competing phases and elements may have used any of our builds. Put on one zero, their energies agreed within 0.13 meV per atom in nine of ten, but about one magnetic run in fifty ended in another state."}, "notes": ["A learned potential took the relaxation's first steps, and DFT finished it. No distortion of lower symmetry was looked for, except any that an order of spins or orbitals brings, so the crystal may be unstable against one.", "The values with spin–orbit coupling rest on a further run, with no atom moved. All the others leave it out.", "The hull is built from a list of measured and predicted phases of these elements, in the same method. Most of those were relaxed by a learned potential and then loosely by DFT, which in a few left the potential's cell as it was.", "In our tests the cohesive energies of 22 transition metals missed by 0.4 eV per atom on average, and a compound carries its elements' errors in proportion.", "The states at the Fermi level are averaged over about 0.1 eV.", "A label such as La1 counts that element's sites, in the structure's order.", "The formation energy is relative to double hcp La, fcc Ag and fcc Au.", "Our list of phases has no other structure of this formula, so none was compared."], "structure": {"cell": {"a": 3.799, "c": 19.13}, "sites": [["La", "1a", 0, 0, 0], ["La", "2g", 0, 0, 0.2014], ["La", "2g", 0, 0, 0.404], ["Ag", "2h", 0.5, 0.5, 0.1006], ["Ag", "2h", 0.5, 0.5, 0.3], ["Au", "1d", 0.5, 0.5, 0.5]], "relaxed_in": "r²SCAN", "before_relaxation": {"source": "a calculated one from the Alexandria database", "space_group": "P4/mmm", "cell": {"a": 3.79, "c": 19.349}, "sites": [["La", "1a", 0, 0, 0], ["La", "2g", 0, 0, 0.2015], ["La", "2g", 0, 0, 0.404], ["Ag", "2h", 0.5, 0.5, 0.1007], ["Ag", "2h", 0.5, 0.5, 0.3004], ["Au", "1d", 0.5, 0.5, 0.5]]}}, "values": {"formation_energy_eV_per_atom": -0.377, "energy_above_hull_meV_per_atom": 19, "cohesive_energy_eV_per_atom": 3.83, "band_gap_eV": 0.0, "states_at_fermi_level_per_eV_per_atom": 0.77, "unenhanced_sommerfeld_coefficient_mJ_per_K2_per_mol_of_atoms": 1.81, "density_g_per_cm3": 7.96, "volume_Å3_per_atom": 27.61, "magnetic_order": "none", "formation_energy_with_spin_orbit_eV_per_atom": -0.382, "band_gap_with_spin_orbit_eV": 0.0, "states_at_fermi_level_with_spin_orbit_per_eV_per_atom": 0.76, "dimensions_of_bonding": 3, "is_polar": false, "nearest_neighbours_Å": {"La–Au": 3.25, "La–Ag": 3.28}, "neighbours": {"La1": "8 Ag at 3.30 Å and 6 La (4 at 3.80 and 2 at 3.85 Å)", "La2": "8 Ag (4 at 3.28 and 4 at 3.31 Å) and 6 La (4 at 3.80, 1 at 3.85 and 1 at 3.88 Å)", "La3": "4 Au at 3.25 Å, 4 Ag at 3.34 Å and 6 La (1 at 3.67, 4 at 3.80 and 1 at 3.88 Å)", "Ag1": "8 La (4 at 3.30 and 4 at 3.31 Å) and 6 Ag (4 at 3.80, 1 at 3.82 and 1 at 3.85 Å)", "Ag2": "8 La (4 at 3.28 and 4 at 3.34 Å) and 5 Ag (4 at 3.80 and 1 at 3.82 Å)", "Au": "8 La at 3.25 Å [cube]"}, "shortest_distances_of_other_pairs_Å": {"Au–Au": 3.8, "Ag–Au": 3.83}, "lowest_mixture_of_other_formulas": [{"formula": "La4Ag3Au", "space_group": "Pm", "share_of_atoms": 0.8, "formation_energy_eV_per_atom": -0.427, "structure_is_from": "OQMD"}, {"formula": "LaAg", "space_group": "Pnma", "share_of_atoms": 0.2, "formation_energy_eV_per_atom": -0.268, "structure_is_by_analogy": true}], "energy_above_that_mixture_meV_per_atom": 19}, "notes_on_the_results": {"notes": ["The relaxed crystal is itself among the listed phases, one from Alexandria.", "No lower state came from starting with parallel or opposed spins."]}, "run_times": {"relaxation_and_ground_state": ["The learned potential PET-MAD, first guess at the structure, which DFT may not use (10 atoms): 13 s on 4 vCPUs (AMD EPYC).", "r²SCAN single point, 12 runs (10 atoms): from 13 s (128 k-points, light settings) to 42 s (128 k-points, spin-polarised, light settings) on 4 vCPUs (AMD EPYC), summing to 4.9 min.", "r²SCAN single point, 2 runs (20 atoms, spin-polarised, light settings): 15 s (64 k-points) and 19 s (81 k-points) on 16 vCPUs (AMD EPYC).", "r²SCAN relaxation (10 atoms, 144 k-points, 4 steps): 12 s on 16 vCPUs (AMD EPYC).", "r²SCAN single point with band energies (10 atoms, 162 k-points, bands at 111 k-points): 16 s on 16 vCPUs (AMD EPYC).", "r²SCAN single point with density of states (10 atoms, 98 k-points, 784-point k-mesh for the density of states): 12 s on 16 vCPUs (AMD EPYC).", "r²SCAN+SOC single point with density of states (10 atoms, 98 k-points, 784-point k-mesh for the density of states): 35 s on 16 vCPUs (Intel Xeon).", "Together these used 50 vCPU-minutes."]}}